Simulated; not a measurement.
{"formula": "Mg2Rh5AuB2", "space_group": "P4/mbm", "property": "optical response and colour of a metal", "method": {"name": "r²SCAN", "program": "dft", "known_error": "In our tests on 21 metals, its reflectance near 633 nm missed the measured one by 4 percentage points in the median, but by 19 to 28 in copper, TiN and AuAl₂, and in an earlier test by 38 in VN."}, "notes": ["The spectrum is that of independent particles, without local fields or spin–orbit coupling. The free electrons' damping isn't calculated, but taken as 0.1 eV. The transitions between bands are smeared by 0.1 eV, and their lifetimes, which would smooth peaks and dips, are left out.", "A reflectance is a flat surface's at normal incidence, and the colour is that of its mirror reflection in daylight. They and ε are means over polarisations. The film is free-standing and has that mean ε, and the sunlight is AM1.5G. The sphere is far smaller than the wavelength, and a value for a range is a mean over photon energy.", "The lowest plasmon is taken as the first energy at which ε₁ rises through zero with an ε₂ under 2, or under 5 if that zero is sharp. The strongest peak of energy loss can lie far higher. Over 8 eV ε₁ often grazes zero, so the plasmon can be many eV wide, and another zero could have counted. Its energy hasn't been tested against measurement."], "structure": {"cell": {"a": 9.566, "c": 2.93}, "sites": [["Mg", "4g", 0.1776, 0.6776, 0], ["Rh", "2c", 0, 0.5, 0.5], ["Rh", "8j", 0.0709, 0.2264, 0.5], ["Au", "2a", 0, 0, 0], ["B", "4g", 0.3759, 0.8759, 0]], "relaxed_in": "r²SCAN", "starting_structure": "a calculated one from the Alexandria database"}, "values": {"unscreened_plasma_energy_of_free_electrons_eV": 4.44, "least_unscreened_plasma_energy_over_polarisations_eV": 2.35, "polarisation_of_plasmon_and_onset": "along c", "lowest_plasmon_eV": 15.14, "interband_onset_eV": null, "reflectance_percent": {"450 nm": 51, "550 nm": 58, "633 nm": 57, "650 nm": 57}, "permittivity_at_633_nm": {"ε1": -1.8, "ε2": 22}, "interband_ε2": {"0.5 eV": 38, "0.75 eV": 28, "1 eV": 28, "1.25 eV": 27, "1.5 eV": 27, "2 eV": 21, "3 eV": 12, "5 eV": 6.2}, "plasmonic_quality_−ε1/ε2_at_633_nm": 0.08, "colour_CIELAB": {"L*": 80, "a*": -3, "b*": 5, "C*": 6}, "sunlight_absorbed_by_an_opaque_piece_percent": 40, "daylight_through_a_10_nm_film_percent": 22, "width_of_hyperbolic_range_eV": 0.0, "absorption_of_a_small_sphere_in_water_um2_per_um3": {"400 to 700 nm": 17, "700 to 1350 nm": 4.6}, "mean_interband_ε2_from_800_to_2500_nm": 28}, "ground_state": {"method": "r²SCAN", "program": "dft", "energy_above_hull_meV_per_atom": 0, "magnetic_order": "none"}, "notes_on_the_results": {"notes": ["The free electrons' plasma energy is 4.44 eV (2.3 across c and 6.9 along c). The plasmon is given for light polarised along c, where the crystal conducts best. That polarisation's ε₁ first rises through zero at 4.23 eV, but with an ε₂ of 6.9 that is too damped to count as a plasmon. The lowest zero that is sharp, or has little loss, is the plasmon at 15.14 eV.", "For light polarised along c, the ε₂ of the transitions between bands is already over 1 at 0.3 eV, the lowest energy that is looked at, so no onset is given. A clear window, in which it stays under 1 just above the plasmon, is looked for only where the plasmon lies under 5 eV.", "The absorption of a small sphere of it in water has no strong, clear peak between 0.5 and 5 eV, but rises to 63 μm² per μm³ by 5 eV. The sphere's plasmon needs ε₁ near −3.5 and a small ε₂.", "From 0.46 eV to 1.90 eV, ε₁ is negative for one polarisation and positive for another, and that is the widest of several such stretches. But to count as hyperbolic it has to be larger in size than ε₂ in both, and no such range is 0.05 eV wide. Within that stretch it comes nearest at 0.88 eV, where ε is 15 + 34i across c and −48 + 24i along c."]}, "run_times": {"this_property": ["r²SCAN single point with independent-particle optics (20 atoms, 256 k-points, 268 bands, k·p interpolation between the k-points): 5.1 min on 4 vCPUs (Intel Xeon)."]}}